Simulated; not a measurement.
{"formula": "LaCoGa", "space_group": "C2/m", "property": "orbital make-up of the electronic states", "method": {"name": "r²SCAN, with Löwdin's projections of the states", "program": "our DFT code", "known_error": "In our tests on 61 crystals, our DFT code and VASP agreed within 0.05 eV on a centre and 1 point on a share nine times in ten, but another choice of orbitals often changes a share by 10 to 60% of itself, and typically moves a centre by 0.1 eV, or by 0.3 for an early metal's d and 0.7 for a metal's p."}, "notes": ["Our DFT code projects the states on free atoms' orbitals, made orthogonal by Löwdin's method, and our own script averages over energy, so counts and shares are approximate.", "A shell's centre is the mean energy of the middle 80% of its filled states, over all its element's atoms, and its marks are the means around their 10% and 90% points. Its count includes its share of the bonds, so a formally empty shell has one too.", "Energies are from the Fermi level, and states are counted down to −12 eV, or −17 for La 5d, Ga 4s and Ga 4p. A shell may have gaps between its marks, so its centre is a mean and needn't be a level. Weight in a distant band can pull a mark far out, and the centre too.", "Densities of states are of both spins, and are converged to about 5%, except beside narrow peaks and in dips. Those at the Fermi level are averaged over about 0.1 eV, so beside a steep edge they take in its tail.", "The rest of the states lies in shells that aren't named, such as most elements' outer s, or in no orbital, as between the atoms. Most metals' empty p shells aren't projected on, so their neighbours' counts and shares take in part of that weight.", "The d shell of La is wide enough to take in part of the neighbours' states, so its weight in the filled states and at the Fermi level can be too high.", "The f shell of La is empty in the free atom, so its count is mixed in from other states, and its weight in the filled states and at the Fermi level depends much on the projection.", "The remaining notes are on the crystal's structure and ground state.", "r²SCAN puts the magnetic metals Cr, Fe and Co too low in energy beside many of their compounds, so one that has been made can seem unstable, most of all where that element is among its competing phases."], "caution": "The crystal's structure or ground state is in some doubt; see the notes after the results.", "values": {"filled_shells": {"La 5d": {"electrons_per_atom": 2.3, "centre_eV": -2.35, "lower_mark_eV": -6.0, "upper_mark_eV": -0.6}, "La 4f": {"electrons_per_atom": 0.3, "centre_eV": -1.32, "lower_mark_eV": -3.1, "upper_mark_eV": -0.3}, "Co 3d": {"electrons_per_atom": 7.9, "centre_eV": -1.55, "lower_mark_eV": -2.7, "upper_mark_eV": -0.5}, "Ga 4s": {"electrons_per_atom": 1.2, "centre_eV": -6.44, "lower_mark_eV": -7.5, "upper_mark_eV": -3.5}, "Ga 4p": {"electrons_per_atom": 2.2, "centre_eV": -2.1, "lower_mark_eV": -5.3, "upper_mark_eV": -0.4}}, "states_at_the_fermi_level_per_eV_per_atom": 0.59, "mean_states_per_eV_per_atom_in_ranges_from_the_fermi_level": {"−1.5 to 0 eV": 1.23, "−0.3 to 0 eV": 0.78, "0 to 0.3 eV": 0.51, "0 to 1.5 eV": 0.66}, "shares_at_the_fermi_level_percent": {"Co 3d": 46, "Ga 4p": 27, "La 5d": 16, "La 4f": 4, "Ga 4s": 1, "the rest": 6}, "states_at_the_fermi_level_per_eV_per_atom_of_its_element": {"La 5d": 0.29, "La 4f": 0.079, "Co 3d": 0.82, "Ga 4s": 0.018, "Ga 4p": 0.47}}, "structure": {"cell": {"a": 11.251, "b": 4.371, "c": 4.992, "beta": 102.22}, "sites": [["La", "4i", 0.1248, 0, 0.3194], ["Co", "4i", 0.1957, 0, 0.8866], ["Ga", "4i", 0.4038, 0, 0.1722]], "relaxed_in": "r²SCAN", "starting_structure": "a calculated one from the Alexandria database"}, "ground_state": {"method": "r²SCAN", "program": "our DFT code", "energy_above_hull_meV_per_atom": 57, "magnetic_order": "antiferromagnetic", "kind_of_order_is_decided_in_this_method": false}, "notes_on_the_results": {"notes": ["Within 1.5 eV of the Fermi level the density of states, per eV and atom and averaged over about 0.1 eV, is highest (1.96) at the lower end of that range. Within 1.5 eV of the Fermi level it is lowest (0.35) at +0.55 eV.", "The remaining notes are on the crystal's structure and ground state.", "Learned potentials relaxed some other structures of this formula and put them higher, and DFT didn't calculate them, so one may still be lower.", "The magnetic order is undecided, since the lowest states are too close to rank with confidence. DFT often gives a metal weak moments that the real one lacks, so this one's may not be real."]}, "run_times": {"this_property": ["Our DFT code, r²SCAN single point with density of states (12 atoms, 9×9×9 k-mesh, 16×16×16 k-mesh for the density of states, spin-polarised): 3.7 min on 16 vCPUs (AMD EPYC)."]}}